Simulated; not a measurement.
{"formula": "Ga2S3", "space_group": "Imm2", "property": "Raman spectrum", "method": {"name": "harmonic modes at Γ, from force constants, Born charges and Raman tensors by perturbation theory in r²SCAN, with Placzek's formula for a powder's areas at 532 nm and 300 K, off resonance", "program": "The DFT code, with our own scripts for the modes, their symmetries and their areas", "known_error": "In our tests on 40 insulators, half of 110 measured Raman lines were met within 1.4%, and nine in ten within 7%; the line of largest area was the one that is measured strongest in 8 of 10 crystals (whose spectra we took from memory), and no efficiency was set against a measured one."}, "notes": ["Strongest means of largest area. Widths aren't calculated, and a narrow line may stand taller.", "Only a few kinds of bond are examined in naming a mode's motion, so it may also stretch others.", "Stability away from Γ wasn't calculated.", "The remaining notes are on the crystal's structure and ground state.", "The gap in r²SCAN is typically 20 to 30% too narrow, by our tests."], "caution": "Some of these results are doubtful; see the notes after them.", "structure": {"cell": {"a": 3.677, "b": 11.139, "c": 5.365}, "sites": [["Ga", "4d", 0, 0.1592, 0], ["S", "2a", 0, 0, 0.2434], ["S", "4d", 0, 0.3337, 0.236]], "relaxed_in": "r²SCAN", "starting_structure": "a calculated one from the Alexandria database"}, "values": {"lines_allowed_by_symmetry": 12, "strongest_line_cm-1": 215, "strongest_line_percent_of_area": 62, "strongest_line_efficiency_1e-9_per_cm_per_sr": 1500, "total_efficiency_1e-9_per_cm_per_sr": 2400, "lines": [{"frequency_cm-1": 87, "symmetry": "B1", "area_percent_of_strongest": 16, "kinetic_energy_and_motion": "S 89%"}, {"frequency_cm-1": 102, "symmetry": "A2", "area_percent_of_strongest": 3, "kinetic_energy_and_motion": "Ga 84%, S 16%"}, {"frequency_cm-1": 153, "symmetry": "B2", "area_percent_of_strongest": 16, "kinetic_energy_and_motion": "Ga 62%, S 38%"}, {"frequency_cm-1": 159, "symmetry": "A1", "area_percent_of_strongest": 3, "kinetic_energy_and_motion": "Ga 77%, S 23%"}, {"frequency_cm-1": 215, "symmetry": "A1", "area_percent_of_strongest": 100, "kinetic_energy_and_motion": "S 93%"}, {"frequency_cm-1": 283, "symmetry": "B2", "area_percent_of_strongest": 2, "kinetic_energy_and_motion": "S 52%, Ga 48%"}, {"frequency_cm-1": 294, "symmetry": "B1", "area_percent_of_strongest": "<1", "kinetic_energy_and_motion": "S 70%, Ga 30%; stretches Ga–S"}, {"frequency_cm-1": 316, "symmetry": "A2", "area_percent_of_strongest": "<1", "kinetic_energy_and_motion": "S 84%, Ga 16%; stretches Ga–S"}, {"frequency_cm-1": 344, "symmetry": "A1", "area_percent_of_strongest": "<1", "kinetic_energy_and_motion": "S 73%, Ga 27%; stretches Ga–S"}, {"frequency_cm-1": 346, "symmetry": "B2", "area_percent_of_strongest": 1, "kinetic_energy_and_motion": "S 89%; stretches Ga–S"}, {"frequency_cm-1": 382, "symmetry": "A1", "area_percent_of_strongest": 16, "kinetic_energy_and_motion": "S 70%, Ga 30%; stretches Ga–S"}, {"frequency_cm-1": 406, "symmetry": "B2", "area_percent_of_strongest": 2, "kinetic_energy_and_motion": "S 80%, Ga 20%; stretches Ga–S"}], "optical_modes_by_where_symmetry_allows_them": {"Raman": "2A2", "Raman and infrared": "4A1 + 2B1 + 4B2"}, "mean_electronic_permittivity": 5.47}, "measured": ["Measured on Ga2S3 (γ, F-43m): electronic permittivity 5.8 (298 K, infrared reflectivity)."], "ground_state": {"method": "r²SCAN", "program": "dft", "energy_above_hull_meV_per_atom": 0, "magnetic_order": "none"}, "notes_on_the_results": {"notes": ["In the vibration at 215 cm⁻¹, with the largest move of an atom taken as 0.1 Å, the first-order changes of length include +0.02 to +0.04 Å for Ga–S (2.20 to 2.32 Å long, and changing most at 2.32).", "For the three strongest lines, the sites with at least 15% of the kinetic energy are: S2 (79%) in the A1 line at 215 cm⁻¹; S1 (58%) and Ga (30%) in the A1 line at 382 cm⁻¹; Ga (62%) and S2 (31%) in the B2 line at 153 cm⁻¹. An element's sites are numbered in the structure's order.", "With a least direct gap of only 2.08 eV in r²SCAN, the Raman strengths are rough, and in our test a gap of 1.2 eV gave ZnO the wrong strongest line. They grow fast as a gap narrows, so any error in the gap shows in them, and a laser of 2.33 eV that is near the real gap, or above it, gives other strengths, by resonance.", "Polar modes are given at their transverse frequencies, with only the Raman area that is scattered within about 15 cm⁻¹ of those. Their longitudinal and oblique waves scatter at other frequencies, up to 442 cm⁻¹, and are left out of the lines, the total and the shares."]}, "run_times": {"this_property": ["r²SCAN DFPT Γ-point phonons, permittivity and Born charges with their ground state (5 atoms, 128 k-points, further k-points of its own for the field's response): 19 s on 16 vCPUs (AMD EPYC).", "r²SCAN DFPT Raman tensors and χ⁽²⁾ with their ground state (5 atoms, 72 k-points, 576-point k-mesh for the density and further k-points of its own for the field's response): 47 s on 16 vCPUs (AMD EPYC).", "Together these used 18 vCPU-minutes."]}}